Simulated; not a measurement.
{"formula": "CsNpTaO6", "space_group": "Imma", "property": "refractive index and optical absorption", "method": {"name": "r²SCAN by independent particles, moved to HSE06's gap, without excitons, local fields, phonons or spin–orbit coupling", "program": "dft", "known_error": "We have no test on magnets, and in our tests on 54 other crystals with direct gaps over 1.2 eV, it missed the refractive index measured below the gap by 3% on average."}, "notes": ["In a magnet one shift for all transitions is crude, and those within an ion's own shell, which colour many such crystals, are missing. With Np, spin–orbit coupling could lower the edge by anything from almost nothing to about 1.2 eV, and no value from this spectrum is corrected for that. If p, d or f levels of Np form a band edge, spin–orbit coupling mixes them, which can brighten a weak or forbidden transition, though not one that parity forbids. r²SCAN misplaces the f levels of Np, so the transitions from or to them are unreliable.", "Spin–orbit coupling, which is left out, splits a partly filled f shell, and may change the gap and this spectrum markedly.", "The onsets share the error of HSE06's gap. We have no test on such magnets, and in our tests on four magnetic dioxides of actinides HSE06 missed the measured gap by 0.3 eV on average.", "The remaining notes are on the crystal's structure and ground state.", "A partly filled 5f shell has several states in r²SCAN, and a calculation can end in one that is up to 0.1 eV per atom above the lowest, with another gap and another ranking of the magnetic orders.", "The ground state's moments on neptunium are the spins alone, without the orbital moments that spin–orbit coupling brings. The real moments on neptunium, and their order, may be quite different, or they may vanish.", "r²SCAN puts the filled 5f levels of neptunium too high and the empty ones too low, so the real gap may be much wider than r²SCAN's, as it was by 1.5 to 2 eV in our tests of three dioxides.", "With spin–orbit coupling a gap in r²SCAN is usually too narrow, so it needn't be nearer the real one than the gap without.", "r²SCAN can choose the wrong magnetic order, or give one to a crystal that really has none."], "caution": "The crystal's structure or ground state is in some doubt; see the notes after the results.", "values": {"refractive_index_at_long_wavelengths": 2.06, "electronic_permittivity": 4.25, "refractive_index_at_589_nm": 2.13, "refractive_index_at_589_nm_by_polarisation": {"along a": 2.15, "along b": 2.13, "along c": 2.12}, "birefringence_at_long_wavelengths": 0.017, "birefringence_at_589_nm": 0.021, "abbe_number": 20, "onset_of_direct_absorption_at_1_per_μm_eV": 3.93, "onset_above_band_gap_eV": 0.5, "onset_of_direct_absorption_at_10_per_μm_eV": 4.18, "direct_absorption_at_589_nm_per_μm": 0, "efficiency_of_an_ideal_solar_cell_0.5_μm_thick_by_direct_absorption_percent": 0.1}, "structure": {"cell": {"a": 7.433, "b": 7.784, "c": 10.707}, "sites": [["Cs", "4e", 0, 0.25, 0.6159], ["Np", "4a", 0, 0, 0], ["Ta", "4c", 0.25, 0.25, 0.25], ["O", "4e", 0, 0.25, 0.306], ["O", "4e", 0, 0.25, 0.9267], ["O", "16j", 0.194, 0.0674, 0.1254]], "relaxed_in": "r²SCAN", "starting_structure": "a calculated one from the Alexandria database"}, "ground_state": {"method": "r²SCAN", "program": "dft", "energy_above_hull_meV_per_atom": 0, "magnetic_order": "antiferromagnetic"}, "notes_on_the_results": {"notes": ["Every transition is moved up by 1.52 eV, which makes the least direct gap 3.43 eV, as in HSE06. That is also its band gap.", "The transition across r²SCAN's least direct gap is forbidden or nearly so: its Kane energy 2|p|²/m is under 0.01 eV. The first transition at that point whose mean Kane energy is 1 eV or more lies 1.20 eV higher.", "Direct absorption that is under 1 per μm, but can still matter in a thick piece, begins at the least direct gap of 3.43 eV.", "The polarisations' onsets lie close together: their spread, from where one reaches 1 per μm to where all do, is 0.05 eV.", "Up to 10 eV, the mean ε₂, smoothed by 0.1 eV, has peaks of 4.3 at 5.5 eV and 5.2 at 7.3 eV.", "The remaining notes are on the crystal's structure and ground state.", "The ground state's band edges weren't searched for again with spin–orbit coupling, so its gap with that may be too wide."]}, "run_times": {"this_property": ["HSE06 single point with band energies, 2 runs (36 atoms, 18 k-points, bands at 7 k-points, spin-polarised): 11 to 15 min each on 32 vCPUs (Intel Xeon).", "PBEsol+U single point, 2 runs (36 atoms, 4 k-points, spin-polarised): 34 to 39 s each on 4 vCPUs (Intel Xeon).", "PBEsol+U search for the lowest filling of the orbitals (36 atoms, 4 k-points, spin-polarised, light settings): 1.7 min on 4 vCPUs (Intel Xeon).", "r²SCAN single point with independent-particle optics, 2 runs (36 atoms, 64 k-points, spin-polarised): 57 s (1 k-point for the optics, 123 empty bands) and 45 min (192 empty bands, k·p interpolation between the k-points) on 16 vCPUs.", "Together these used 27 vCPU-hours."]}}